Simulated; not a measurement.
{"formula": "Y6NiSi2S14", "space_group": "P3", "property": "dielectric response", "method": {"name": "r²SCAN finite displacements for the vibrations and the Born charges, by forces and Berry phases, and PBEsol+U (U = 6.2 eV on Ni) perturbation theory for the electronic permittivity, at 0 K, in its magnetic order", "program": "dft", "known_error": "In our tests on magnetic insulators, nearly all with a U, PBEsol's electronic permittivity on its own structures was typically 17% above the measured one (17 crystals, whose mean errors ran from 5 to 40%), and in CrN, where it stood in as it does here, both permittivities were about 35% above those of one measured film."}, "notes": ["The indices and the reflectance, at normal incidence, hold well below the gap and above the vibrations, and the polarisability is by Clausius and Mossotti's relation. A single permittivity is a mean over directions, and the single index and the reflectance follow from the mean electronic permittivity. The principal indices are listed lowest first, and the birefringence is their spread.", "Tensors have x along a and y in the plane of a and b, and a Born tensor is that of the atom at its site's listed position, with a row for each direction of the field. An element's sites are numbered in the structure's order.", "The listed frequencies are harmonic, at Γ and transverse, with each degenerate set given once. Stability away from Γ wasn't calculated.", "The static permittivity is for a cell that keeps its shape, so it leaves out any part from a piezoelectric strain.", "The remaining notes are on the crystal's structure and ground state.", "r²SCAN can choose the wrong magnetic order, or give one to a crystal that really has none."], "caution": "Some of these results are doubtful; see the notes after them.", "structure": {"cell": {"a": 9.803, "c": 5.69}, "sites": [["Y", "3d", 0.1309, 0.3555, 0], ["Y", "3d", 0.3572, 0.2266, 0.4992], ["Ni", "1a", 0, 0, 0.2883], ["Si", "1b", "1/3", "2/3", 0.41], ["Si", "1c", "2/3", "1/3", 0.9167], ["S", "1b", "1/3", "2/3", 0.7787], ["S", "1c", "2/3", "1/3", 0.285], ["S", "3d", 0.0898, 0.2456, 0.5212], ["S", "3d", 0.1052, 0.5818, 0.2625], ["S", "3d", 0.2426, 0.1508, 0.0491], ["S", "3d", 0.5222, 0.1053, 0.769]], "relaxed_in": "r²SCAN", "starting_structure": "a guess, made by putting other elements into another crystal's structure, and relaxing or resizing it with learned potentials"}, "values": {"static_permittivity": 17.2, "electronic_permittivity": 7.52, "ionic_permittivity": 9.71, "refractive_index": 2.74, "principal_refractive_indices": [2.739, 2.743, 2.743], "birefringence": 0.005, "reflectance_below_the_gap": 0.217, "electronic_polarisability_Å3_per_formula_unit": 77.4, "static_permittivity_tensor": [[15.2, 0, 0], [0, 15.2, 0], [0, 0, 21.4]], "electronic_permittivity_tensor": [[7.53, 0, 0], [0, 7.53, 0], [0, 0, 7.5]], "born_charges_e": [{"site": "Y1", "mean": 3.99, "tensor": [[3.41, -0.12, 0.24], [-0.05, 4.68, 0.44], [0.21, -0.27, 3.88]]}, {"site": "Y2", "mean": 3.94, "tensor": [[4.31, 0.54, 0.61], [0.7, 3.88, 0.05], [0.47, 0.06, 3.63]]}, {"site": "Ni", "mean": 1.28, "tensor": [[1.26, -0.02, 0], [0.02, 1.26, 0], [0, 0, 1.31]]}, {"site": "Si1", "mean": 2.92, "tensor": [[2.74, 0.19, 0], [-0.19, 2.74, 0], [0, 0, 3.28]]}, {"site": "Si2", "mean": 2.95, "tensor": [[2.75, 0.19, 0], [-0.19, 2.75, 0], [0, 0, 3.36]]}, {"site": "S1", "mean": -2.13, "tensor": [[-1.86, -0.05, 0], [0.05, -1.86, 0], [0, 0, -2.66]]}, {"site": "S2", "mean": -2.05, "tensor": [[-1.83, -0.05, 0], [0.05, -1.83, 0], [0, 0, -2.49]]}, {"site": "S3", "mean": -2.43, "tensor": [[-2.79, -0.12, 0.18], [-0.3, -1.82, -0.58], [0.01, -0.46, -2.67]]}, {"site": "S4", "mean": -2.04, "tensor": [[-2.48, 0.12, 0.01], [0.22, -2.06, -0.19], [0.14, -0.13, -1.58]]}, {"site": "S5", "mean": -2.33, "tensor": [[-2.13, 0.55, 0.22], [0.5, -2.4, 0.08], [0.13, 0.12, -2.47]]}, {"site": "S6", "mean": -2.12, "tensor": [[-2.4, -0.31, 0.15], [-0.25, -2.23, -0.06], [0.18, 0.02, -1.73]]}], "infrared_active_frequencies_cm-1": [61, 94, 98, 100, 105, 107, 116, 132, 138, 141, 154, 155, 159, 161, 168, 173, 183, 188, 196, 200, 204, 211, 213, 224, 225, 233, 241, 250, 250, 268, 277, 288, 290, 293, 300, 315, 319, 324, 402, 404, 506, 526, 559, 565], "permittivity_that_each_adds": [0.99, 0.02, 0.17, 0.74, 0.04, 0.12, 0.1, 0.08, 0.04, 0.14, 1.58, 0.41, 0.53, 0.14, 1.24, 0.25, 0.07, 0.05, 0.01, 0.02, 0.36, 0.01, 0.69, 0.01, 0.01, 0.0, 0.08, 0.03, 0.05, 0.03, 0.02, 0.11, 0.81, 0.0, 0.15, 0.0, 0.13, 0.08, 0.0, 0.0, 0.26, 0.0, 0.13, 0.0], "other_optical_frequencies_cm-1": [], "highest_polar_longitudinal_frequency_cm-1": 576}, "ground_state": {"method": "r²SCAN", "program": "dft", "energy_above_hull_meV_per_atom": 0, "magnetic_order": "ferromagnetic", "kind_of_order_is_decided_in_this_method": false}, "notes_on_the_results": {"notes": ["Those differ slightly, which adds to the error of any difference between the runs, and can by itself fail a check.", "Perturbation theory here doesn't take r²SCAN with spin, so the electronic permittivity is PBEsol+U's, on the same structure. HSE06 gave no electronic permittivity. The response to a field didn't converge with the k-points of our usual mesh, and no finer one was run. So PBEsol stood in for HSE06, with a U of 6.2 eV on Ni. In our tests PBEsol+U's value was 8 to 34% above HSE06's in seven magnets, and 81% in one with a narrow gap, so it doesn't compare well with another crystal's in HSE06.", "Of the 9.71 that the ions add to the mean permittivity, 1.58 comes from the vibration at 154 cm⁻¹ (kinetic energy 57% S and 34% Y), 1.24 from that at 168 cm⁻¹ (48% S, 30% Y and 20% Ni) and 0.99 from that at 61 cm⁻¹ (72% Y and 24% S). The polar vibrations' mean frequency, weighted by what each adds and taken over inverse squares, is 126 cm⁻¹.", "The lowest optical vibration's kinetic energy is 72% Y and 24% S, and the highest one's 62% Si and 38% S.", "For comparison, the crystal was relaxed again and calculated wholly in PBEsol, with a U of 6.2 eV on Ni. Its volume there is 3.8% smaller. Its gap on the k-mesh is then 1.77 eV. That gives a mean electronic permittivity of 7.77 and a static one of 16.4, with the lowest vibration at 66 cm⁻¹. That relaxation, and any run in PBEsol with phonons or Berry phases, count in this record's times, but not in its values.", "A separate calculation in HSE06, on the structure that is given, and free to go on to a finer k-mesh, gave a mean electronic permittivity of 6.34.", "The remaining notes are on the crystal's structure and ground state.", "The magnetic order is undecided, since the lowest states are too close to rank with confidence.", "The gap depends on the order: in r²SCAN and on the same k-points, another state, with opposed spins and no net moment, has a gap that is 0.06 eV wider.", "Without a U, the gap in r²SCAN of a compound with moments on an open d shell can be several times too narrow."]}, "run_times": {"this_property": ["r²SCAN finite-difference Γ-point phonons with their ground state (23 atoms, 36 k-points, spin-polarised): 18 min on 16 vCPUs (Intel Xeon).", "r²SCAN single point with Berry-phase polarisation, 47 runs (23 atoms, 45 k-points, spin-polarised): 25 to 75 s each on 16 vCPUs (Intel Xeon), summing to 36 min.", "HSE06 single point (23 atoms, 9 k-points, spin-polarised): 39 s on 16 vCPUs (Intel Xeon).", "HSE06 DFPT permittivity and Born charges with their ground state (23 atoms, 9 k-points, spin-polarised): 14 min on 32 vCPUs (Intel Xeon).", "PBEsol+U single point (23 atoms, 24 k-points, spin-polarised): 40 s on 4 vCPUs (Intel Xeon).", "PBEsol+U single point, 2 runs (23 atoms, 112 k-points, spin-polarised): 12 to 33 s each on 16 vCPUs.", "PBEsol+U single point with band energies, 6 runs (23 atoms, 112 k-points, spin-polarised): from 23 s (bands at 7 k-points) to 76 s (bands at 31 k-points) on 16 vCPUs (Intel Xeon), summing to 4.3 min.", "PBEsol+U DFPT permittivity and Born charges with their ground state (23 atoms, 9 k-points, spin-polarised): 72 s on 16 vCPUs (Intel Xeon).", "PBEsol+U DFPT permittivity and Born charges with their ground state (23 atoms, 36 k-points, further k-points of its own for the field's response, spin-polarised): 2.6 min on 16 vCPUs (Intel Xeon).", "PBEsol+U relaxation (23 atoms, 24 k-points, spin-polarised, 7 steps): 9 s on 16 vCPUs (AMD EPYC).", "PBEsol+U DFPT Γ-point phonons, permittivity and Born charges with their ground state (23 atoms, 36 k-points, further k-points of its own for the field's response, spin-polarised): 6.2 min on 16 vCPUs (Intel Xeon).", "Together these used 26 vCPU-hours."]}}